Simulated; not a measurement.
{"series": "A molecule breaks one of a surface atom's bonds (the etchant: HF; the proton's relay: NH₃; the surface: Ge(110), with one H on each top Ge atom; the site: 1; the atom's end groups: F; the atom's bonds to the solid: 3; the kind of bond: one to the solid)", "what_changes": "the bond", "about": "These values are gathered from the members' own records, and the series may have further members that aren't given here. A pair of members is compared in the methods that have both. The methods disagree on it if two put it in opposite orders, each by more than any stated margin, and it's otherwise too close to tell if one is within that margin. Signs are counted likewise. A percentage is null where the mean size is within the margin. Agreement between methods doesn't show that they're right.", "quantities": [{"quantity": "the adsorption energy, in eV", "methods_and_checks": ["Plane-wave PAW DFT on slabs in VASP 6.6.1, with no zero-point terms. A learned potential proposed the structures, r²SCAN+rVV10 converged them, and any other method is a single point on those. Where 17 saddles from the same search were set against experiments, mostly for small molecules on silicon and metals, r²SCAN+rVV10's energy from the gas was off by 0.38 eV on average (70% of their mean size), and too low in 16. Against seven measured activation energies of eliminations from silanes, halodisilanes and germanes in the gas, r²SCAN+rVV10 with zero-point terms was off by 0.18 eV on average (8%), and missed our mark on the changes between like reactions (0.28 eV off, or about 100% of their mean size). On those molecules ωB97M-V (7%) and CCSD(T) (5%) met our marks. The highest step of one atom's removal didn't predict the measured activation energies of eight whole etches of Si and SiO₂, and missed our mark. Three of those, all by halogens or their atoms, had a stage for which no path to a stable product was found, and the other five were off by 0.8 eV on average (about 80%). These checks, and any counts of repeated searches, are from calculations in our DFT code, another code. The quickest 26 of 28 steps that were searched afresh in both codes had the same sort of outcome, though in one a search found only a part of the path. Their r²SCAN+rVV10 barriers and other energies differed by a mean 0.018 eV (under 2%), and by at most 0.05 eV but for two reaction energies (0.13 and 0.28 eV), whose searches probably found different products. The other 2 weren't compared. RPBE has no dispersion term, so can put a state that dispersion binds, as it does a large adsorbed molecule, far too high. The methods' agreement is therefore also counted without it. A value “on a cluster” is a hybrid's on the slab, corrected to the named method on a cluster that is cut from it, and so isn't independent of that hybrid's."], "members": [{"member": "to *Ge (a back bond)", "note": "Its own record lists a doubt. Its path starts with one bond already parted, for which no saddle was located.", "r²SCAN+rVV10": -1.08, "HSE06-D3(BJ)": -1.01, "rev-vdW-DF2": -1.04, "RPBE": -0.6, "ωB97M-V on a cluster": -0.94}, {"member": "to *GeH (a chain bond)", "r²SCAN+rVV10": -1.02, "HSE06-D3(BJ)": -0.93, "rev-vdW-DF2": -0.96, "RPBE": -0.5, "ωB97M-V on a cluster": -0.9}], "agreement": {"margin": 0.03, "all methods but RPBE and ωB97M-V on a cluster": {"on_each_member's_sign": {"agree": 2, "disagree": 0}, "on_each_pair's_order": {"agree": 1, "disagree": 0}}, "all methods": {"on_each_member's_sign": {"agree": 2, "disagree": 0}, "on_each_pair's_order": {"agree": 1, "disagree": 0}}, "HSE06-D3(BJ) against r²SCAN+rVV10": {"on_each_member's_sign": {"agree": 2, "disagree": 0}, "on_each_pair's_order": {"agree": 1, "disagree": 0}, "mean_difference": 0.08, "mean_absolute_difference_as_percent_of_the_mean_size": 7.6, "mean_absolute_difference_in_changes_between_members_as_percent_of_their_mean_size": 33.3}, "rev-vdW-DF2 against r²SCAN+rVV10": {"on_each_member's_sign": {"agree": 2, "disagree": 0}, "on_each_pair's_order": {"agree": 1, "disagree": 0}, "mean_difference": 0.05, "mean_absolute_difference_as_percent_of_the_mean_size": 4.8, "mean_absolute_difference_in_changes_between_members_as_percent_of_their_mean_size": 33.3}, "RPBE against r²SCAN+rVV10": {"on_each_member's_sign": {"agree": 2, "disagree": 0}, "on_each_pair's_order": {"agree": 1, "disagree": 0}, "mean_difference": 0.5, "mean_absolute_difference_as_percent_of_the_mean_size": 47.6, "mean_absolute_difference_in_changes_between_members_as_percent_of_their_mean_size": 66.7}, "ωB97M-V on a cluster against r²SCAN+rVV10": {"on_each_member's_sign": {"agree": 2, "disagree": 0}, "on_each_pair's_order": {"agree": 1, "disagree": 0}, "mean_difference": 0.13, "mean_absolute_difference_as_percent_of_the_mean_size": 12.4, "mean_absolute_difference_in_changes_between_members_as_percent_of_their_mean_size": 33.3}}}, {"quantity": "the reaction energy, in eV", "methods_and_checks": ["Plane-wave PAW DFT on slabs in VASP 6.6.1, with no zero-point terms. A learned potential proposed the structures, r²SCAN+rVV10 converged them, and any other method is a single point on those. Where 17 saddles from the same search were set against experiments, mostly for small molecules on silicon and metals, r²SCAN+rVV10's energy from the gas was off by 0.38 eV on average (70% of their mean size), and too low in 16. Against seven measured activation energies of eliminations from silanes, halodisilanes and germanes in the gas, r²SCAN+rVV10 with zero-point terms was off by 0.18 eV on average (8%), and missed our mark on the changes between like reactions (0.28 eV off, or about 100% of their mean size). On those molecules ωB97M-V (7%) and CCSD(T) (5%) met our marks. The highest step of one atom's removal didn't predict the measured activation energies of eight whole etches of Si and SiO₂, and missed our mark. Three of those, all by halogens or their atoms, had a stage for which no path to a stable product was found, and the other five were off by 0.8 eV on average (about 80%). These checks, and any counts of repeated searches, are from calculations in our DFT code, another code. The quickest 26 of 28 steps that were searched afresh in both codes had the same sort of outcome, though in one a search found only a part of the path. Their r²SCAN+rVV10 barriers and other energies differed by a mean 0.018 eV (under 2%), and by at most 0.05 eV but for two reaction energies (0.13 and 0.28 eV), whose searches probably found different products. The other 2 weren't compared. RPBE has no dispersion term, so can put a state that dispersion binds, as it does a large adsorbed molecule, far too high. The methods' agreement is therefore also counted without it. A value “on a cluster” is a hybrid's on the slab, corrected to the named method on a cluster that is cut from it, and so isn't independent of that hybrid's."], "members": [{"member": "to *Ge (a back bond)", "note": "Its own record lists a doubt.", "r²SCAN+rVV10": -0.05, "HSE06-D3(BJ)": 0.13, "rev-vdW-DF2": 0.0, "RPBE": 0.17, "ωB97M-V on a cluster": -0.01}, {"member": "to *GeH (a chain bond)", "r²SCAN+rVV10": 0.39, "HSE06-D3(BJ)": 0.59, "rev-vdW-DF2": 0.53, "RPBE": 1.02, "ωB97M-V on a cluster": 0.48}], "agreement": {"margin": 0.03, "all methods but RPBE and ωB97M-V on a cluster": {"on_each_member's_sign": {"agree": 1, "disagree": 1}, "on_each_pair's_order": {"agree": 1, "disagree": 0}}, "all methods": {"on_each_member's_sign": {"agree": 1, "disagree": 1}, "on_each_pair's_order": {"agree": 1, "disagree": 0}}, "HSE06-D3(BJ) against r²SCAN+rVV10": {"on_each_member's_sign": {"agree": 1, "disagree": 1}, "on_each_pair's_order": {"agree": 1, "disagree": 0}, "mean_difference": 0.19, "mean_absolute_difference_as_percent_of_the_mean_size": 86.4, "mean_absolute_difference_in_changes_between_members_as_percent_of_their_mean_size": 4.5}, "rev-vdW-DF2 against r²SCAN+rVV10": {"on_each_member's_sign": {"agree": 1, "disagree": 0, "too_close_to_tell": 1}, "on_each_pair's_order": {"agree": 1, "disagree": 0}, "mean_difference": 0.095, "mean_absolute_difference_as_percent_of_the_mean_size": 43.2, "mean_absolute_difference_in_changes_between_members_as_percent_of_their_mean_size": 20.5}, "RPBE against r²SCAN+rVV10": {"on_each_member's_sign": {"agree": 1, "disagree": 1}, "on_each_pair's_order": {"agree": 1, "disagree": 0}, "mean_difference": 0.425, "mean_absolute_difference_as_percent_of_the_mean_size": 193.2, "mean_absolute_difference_in_changes_between_members_as_percent_of_their_mean_size": 93.2}, "ωB97M-V on a cluster against r²SCAN+rVV10": {"on_each_member's_sign": {"agree": 1, "disagree": 0, "too_close_to_tell": 1}, "on_each_pair's_order": {"agree": 1, "disagree": 0}, "mean_difference": 0.065, "mean_absolute_difference_as_percent_of_the_mean_size": 29.5, "mean_absolute_difference_in_changes_between_members_as_percent_of_their_mean_size": 11.4}}}]}